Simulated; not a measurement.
{"formula": "Mg2GaVO6", "space_group": "R3", "property": "band gap under pressure", "method": {"name": "r²SCAN, from cells of slightly less and more volume with the shape and atoms relaxed, at 0 K", "program": "dft", "known_error": "In our tests of r²SCAN on nine mostly stiff crystals without moments, the gap's dE/d ln V was on average 1.0 eV from the measured one and its dE/dP 7 meV per GPa, though a soft crystal's error per GPa can be many times that."}, "notes": ["The remaining notes are on the crystal's structure and ground state.", "In our tests on thirteen oxides of pentavalent V, the gap in r²SCAN was from 13% narrower than the measured one to 30% wider, and more often wider."], "caution": "Some of these results are doubtful; see the notes after them.", "structure": {"cell": {"a": 5.047, "c": 13.56}, "sites": [["Mg", "3a", 0, 0, 0], ["Mg", "3a", 0, 0, 0.4943], ["Ga", "3a", 0, 0, 0.7234], ["V", "3a", 0, 0, 0.21], ["O", "9b", 0.0047, 0.3748, 0.9326], ["O", "9b", 0.0438, 0.682, 0.77]], "relaxed_in": "r²SCAN", "starting_structure": "a calculated one from the Alexandria database"}, "values": {"gap_slope_with_pressure_meV_per_GPa": null, "gap_slope_with_log_volume_eV": null, "least_direct_gap_slope_with_log_volume_eV": null, "hydrostatic_bulk_modulus_GPa": 94.7}, "ground_state": {"method": "r²SCAN", "program": "dft", "energy_above_hull_meV_per_atom": 101, "band_gap_eV": 2.49, "magnetic_order": "none"}, "notes_on_the_results": {"notes": ["With 2% less and more volume (steps of 0.02 in ln V), and the shape and atoms relaxed, the pressure changes by +2.39 and −1.40 GPa, which is a bulk modulus of 94.7 GPa. Each 1% of volume changes a by 0.24% and c by 0.52%.", "The r²SCAN gap changes by −34 meV when squeezed and by +94 meV when stretched. Those make no single slope. The squeezed side alone gives a dE/d ln V of 1.68 eV and the stretched side 4.69, and neither counts as a result.", "The least direct gap changes by −36 meV when squeezed and by +98 meV when stretched. Those make no single slope. The squeezed side alone gives a dE/d ln V of 1.82 eV and the stretched side 4.91, and neither counts as a result."]}, "run_times": {"this_property": ["r²SCAN relaxation in a fixed cell, 7 runs (10 atoms, 432 k-points): from 9 s (2 steps) to 40 s (6 steps) on 16 vCPUs, summing to 2.5 min.", "r²SCAN single point with band energies, 3 runs (10 atoms, 98 k-points, bands at 44 k-points): 9 to 10 s each on 4 vCPUs (AMD EPYC), summing to 29 s.", "Together these used 42 vCPU-minutes."]}}